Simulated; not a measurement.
{"material": "amorphous La₅₀Ta₅₀ oxide", "nominal_atomic_percent": {"La": 16.67, "O": 66.67, "Ta": 16.67}, "how_its_cells_were_made": "The learned potential PET-MAD-S 1.6 cooled 6 melts of about 102 atoms (starting temperature 4000 to 4400 K) at 87 to 97 K/ps, with its pressure corrected to DFT's, to 45% of their starting temperature, and then to 300 K in a few ps. VASP, in r²SCAN+rVV10 without spin, then relaxed each glass's atoms and volume at 0 K. Springs kept the hot anions from pairing. So fast a quench leaves more disorder than a real glass has, and the composition may really crystallise or unmix.", "cell": "Number 1 of 6. One cell's values scatter about the glass's.", "atoms_in_the_cell": {"La": 17, "O": 68, "Ta": 17}, "structure": {"method": "A learned potential's quench, last relaxed in r²SCAN+rVV10 by our DFT code.", "cubic_cell_side_angstrom": 11.483, "positions_angstrom": {"La": [[1.28, 4.61, 7.86], [4.03, 4.07, 11.1], [4.45, 1.98, 7.91], [4.94, 1.7, 2.63], [2.71, 5.84, 3.07], [9.18, 2.11, 2.37], [9.78, 2.41, 7.23], [1.49, 11.03, 7.53], [6.17, 7.6, 10.53], [9.91, 6.85, 1.54], [1.36, 1.17, 2.17], [5.16, 9.69, 7.47], [10.32, 7.18, 5.72], [3.66, 9.88, 3.74], [3.57, 10.6, 11.06], [11.03, 7.83, 9.25], [10.45, 10.51, 0.67]], "O": [[1.67, 8.82, 8.43], [2.66, 3.1, 9.37], [5.69, 4.4, 3.79], [9.49, 9.32, 4.64], [10.27, 9.06, 7.24], [9.25, 6.68, 7.97], [7.16, 9.96, 10.39], [6.84, 9.88, 2.89], [5.96, 3.15, 1.03], [7.12, 5.59, 9.31], [2.82, 1.1, 6.25], [3.56, 0.04, 1.98], [1.49, 0.34, 9.84], [10.44, 5.74, 3.74], [1.56, 10.97, 3.92], [1.32, 10.33, 0.98], [0.72, 8.69, 5.18], [7.35, 5.72, 0.48], [11.0, 11.12, 5.73], [5.74, 0.46, 0.38], [6.37, 7.69, 8.07], [8.43, 8.91, 0.96], [1.48, 6.21, 9.59], [5.16, 0.13, 4.43], [7.81, 1.13, 9.69], [7.84, 7.44, 5.75], [0.08, 2.78, 8.96], [0.44, 2.46, 5.82], [3.41, 7.03, 7.6], [9.92, 9.95, 9.98], [10.6, 0.06, 2.87], [2.37, 2.5, 0.4], [2.97, 7.07, 4.93], [4.24, 6.22, 10.2], [6.22, 2.56, 5.93], [0.92, 6.49, 1.68], [3.16, 3.71, 6.58], [5.38, 8.5, 4.91], [8.17, 0.37, 0.93], [7.02, 6.99, 3.0], [10.7, 4.67, 6.38], [9.16, 3.25, 4.82], [2.83, 8.17, 2.38], [9.8, 0.16, 7.98], [7.14, 1.85, 3.75], [7.3, 10.2, 5.45], [7.84, 9.97, 7.78], [8.36, 3.12, 0.05], [5.4, 9.23, 0.69], [0.72, 6.79, 7.03], [9.88, 5.79, 10.82], [7.97, 4.29, 2.83], [7.35, 4.9, 6.23], [8.97, 3.8, 8.87], [4.39, 8.83, 9.57], [2.92, 2.53, 3.58], [4.65, 5.52, 1.59], [11.22, 2.94, 3.03], [8.59, 0.77, 5.81], [3.05, 9.63, 6.25], [5.64, 2.7, 9.94], [6.02, 0.38, 7.15], [11.32, 1.53, 0.24], [2.38, 8.34, 11.1], [1.42, 4.53, 4.64], [11.13, 8.21, 0.09], [3.8, 11.37, 8.68], [11.24, 8.85, 2.57]], "Ta": [[9.24, 10.39, 6.35], [1.34, 8.35, 1.22], [7.22, 3.7, 4.72], [7.02, 10.17, 0.99], [11.35, 10.18, 4.06], [2.26, 2.66, 5.35], [11.01, 4.14, 4.54], [8.47, 10.87, 9.26], [2.15, 7.9, 6.34], [6.47, 5.36, 2.16], [1.12, 2.05, 10.37], [2.96, 7.42, 9.43], [7.07, 8.55, 4.33], [7.52, 6.37, 7.48], [8.48, 4.68, 10.37], [6.69, 0.66, 5.42], [6.8, 1.89, 11.17]]}}, "density": {"method": "The volume that VASP's r²SCAN+rVV10 gave after the learned potential's quench.", "known_error": "It was 4% from the measured density (root mean square) in 45 oxide glasses and dense films.", "g_per_cm3": 7.16}, "thermal_conductivity": {"method": "Calculated by the harmonic theory of Allen and Feldman, in r²SCAN+rVV10 without spin, by our plane-wave PAW DFT code. That relaxed the cell's atoms again at its volume, to 0.003 eV/Å, and found its force constants by perturbation theory, at 500 eV and Γ. They were interpolated to 4×4×4 wavevectors, with the long-ranged forces of the Born charges. A mode's diffusivity sums its couplings to the others by the heat flux, and we gave that sum's delta function a Gaussian's standard deviation of 0.96 meV, which is four spacings of the lower half of the modes. The modes have Bose–Einstein statistics, and the structure is frozen at every temperature. Anharmonicity, the long free paths of sound waves, any electrons' heat and a film's interfaces are left out.", "known_error": "It usually reads low, and it failed its check on films. For about 55 bulk oxide glasses at room temperature, it gave a median 0.8 of the measured value, and 0.65 to 1.1 for eight in ten. About a quarter of those were measured as diffusivities, which we multiplied by our own heat capacities. For 19 oxide and nitride films the median was 0.8 too, but that range was 0.5 to 1.6, and it predicted the changes between one laboratory's films no better than assuming none. In–Zn and In–Ga–Zn oxides read 0.45 to 0.75, and no oxide of Hf or Zr could be checked. Other temperatures are nearly unchecked, and the cold values can be much lower still, as Si₃N₄'s was at 100 K.", "at_300_k_w_per_m_k": 0.686, "along_x_y_and_z_at_300_k_w_per_m_k": [0.617, 0.654, 0.788], "by_temperature_w_per_m_k": {"100 K": 0.375, "150 K": 0.496, "200 K": 0.582, "250 K": 0.643, "300 K": 0.686, "400 K": 0.74, "500 K": 0.77, "600 K": 0.788}}, "dielectric_response": {"method": "Perturbation theory in r²SCAN+rVV10 by our DFT code, on a shifted 2×2×2 mesh, with the ions' part from the harmonic modes at Γ. One soft mode can dominate that part in a cell.", "known_error": "These weren't themselves checked against measurements. In 356 oxide cells both constants were a median 2% above those of a method in VASP, whose static constant erred by about 25% against measured oxides. That one was 1.6 to 1.8 times too high for five of nine films with much La or Zr, and only 0.4 to 0.6 of the four highest measured constants, those of Nb₂O₅, SrTa₂O₆, LaLuO₃ and a bismuth borate.", "electronic_dielectric_constant": 4.2, "static_dielectric_constant": 22.6, "mean_born_charges_e": {"La": 4.28, "O": -2.5, "Ta": 5.71}}, "run_times": ["r²SCAN+rVV10 relaxation, perturbation theory with a field and Allen–Feldman sums in our DFT code (102 atoms): 648 s on 16 vCPUs (AMD EPYC)."]}